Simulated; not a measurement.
{"formula": "Zr3TiZn4", "space_group": "P4/mmm", "property": "electric field gradients and quadrupole couplings", "method": {"name": "r²SCAN", "program": "dft", "known_error": "In our tests on 74 crystals, none a known magnet or with a U, 83 quadrupole couplings lay typically 10% from the measured ones, but small ones can be far off, and in four salts with nearly degenerate d orbitals Fe's Mössbauer splittings were mostly 1.6 to 3 times too large."}, "notes": ["The gradients are for atoms at rest. Vzz is the tensor's principal value of largest size. A coupling is the size of eQVzz/h, for the isotope's tabulated quadrupole moment Q (Stone, IAEA, INDC(NDS)-0833, 2021). A site's number counts its element's sites in the structure's order.", "The gradients are those of the magnetic state, whose order, uneven filling of the orbitals or slight distortion can give a site a gradient or an asymmetry that the structure's symmetry forbids. Where it makes a site's atoms differ, the largest is given. An NQR line leaves out the hyperfine field of that order, which would split it."], "caution": "Some of these results are doubtful; see the notes after them.", "structure": {"cell": {"a": 3.271, "c": 13.136}, "sites": [["Zr", "1a", 0, 0, 0], ["Zr", "2g", 0, 0, 0.258], ["Ti", "1b", 0, 0, 0.5], ["Zn", "2h", 0.5, 0.5, 0.129], ["Zn", "2h", 0.5, 0.5, 0.3909]], "relaxed_in": "r²SCAN", "starting_structure": "a calculated one from the Alexandria database"}, "values": {"sites": {"Zr1": {"Vzz_1e21_V_per_m2": 0.34, "asymmetry": 0.0, "isotope": "91Zr", "quadrupole_coupling_size_MHz": 1.47, "highest_NQR_line_MHz": 0.44}, "Zr2": {"Vzz_1e21_V_per_m2": -0.58, "asymmetry": 0.06, "isotope": "91Zr", "quadrupole_coupling_size_MHz": 2.48, "highest_NQR_line_MHz": 0.743}, "Ti": {"Vzz_1e21_V_per_m2": 0.38, "asymmetry": 0.45, "isotope": "49Ti", "quadrupole_coupling_size_MHz": 2.29, "highest_NQR_line_MHz": 0.481}, "Zn1": {"Vzz_1e21_V_per_m2": 0.17, "asymmetry": 0.29, "Vzz_axis": "along c", "isotope": "67Zn", "quadrupole_coupling_size_MHz": 0.515, "highest_NQR_line_MHz": 0.152}, "Zn2": {"Vzz_1e21_V_per_m2": -0.47, "asymmetry": 0.24, "Vzz_axis": "along c (towards a neighbouring Zn)", "isotope": "67Zn", "quadrupole_coupling_size_MHz": 1.38, "highest_NQR_line_MHz": 0.409}}}, "ground_state": {"method": "r²SCAN", "program": "dft", "energy_above_hull_meV_per_atom": 14, "magnetic_order": "antiferromagnetic", "kind_of_order_is_decided_in_this_method": false}, "notes_on_the_results": {"notes": ["At Zn1, a coarser mesh of k-points changes the gradient by 12%.", "At Zr1, Zr2 and Ti, a coarser mesh of k-points may change the gradient by up to a quarter, or by 0.04 × 10²¹ V/m² where it is small.", "The remaining notes are on the crystal's structure and ground state.", "The magnetic order is undecided, since the lowest states are too close to rank with confidence. Only some starts reach its moments, and DFT often gives such a metal moments that the real one lacks, so this one's may not be real."]}, "run_times": {"this_property": ["r²SCAN single point with electric field gradients, 2 runs (16 atoms, spin-polarised): 46 s (320 k-points) and 77 s (704 k-points) on 16 vCPUs (AMD EPYC)."]}}